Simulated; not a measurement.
{"title": "Co-reactant's ligand exchange, on α-cristobalite SiO₂(101) with 4.9 single silanols per nm²: first GaMe₃ binds at O–H and loses Me as CH₄; and in this step H₂O replaces the grafted group's Me with OH, releasing CH₄, helped by one H₂O from the gas, which passes the proton on", "sort": "co-reactant's ligand exchange", "process": "Steps of this sort occur in a co-reactant's half-cycle of atomic layer deposition. These molecules and this surface are one of many combinations that were calculated for comparison, and need not be a working process.", "equation": "O–GaMe₂* + H₂O + H₂O → O–GaMe(OH)* + CH₄ + H₂O", "notation": "A star marks what is bound to the surface. The atoms before a grafted atom count the surface's hydrogens that its ligands have taken, and it may be bonded to more. Me is methyl. Energies from the gas include the helping molecule's own adsorption.", "surface": "α-cristobalite SiO₂(101) with 4.9 single silanols per nm², carrying the product of O–H* + GaMe₃ → O–GaMe₂* + CH₄. Its Ga atom is bonded to one O and one OH of the face's own", "molecules": ["GaMe₃, trimethylgallium (TMGa)", "H₂O, water", "CH₄, methane"], "series": [{"series": "on α-cristobalite SiO₂(101) with 4.9 single silanols per nm²: first MMe₃ binds at O–H and loses Me as CH₄; and in this step H₂O replaces the grafted group's Me with OH, releasing CH₄, helped by one H₂O from the gas, which passes the proton on", "what_changes": "the central atom M", "here": "Ga"}, {"series": "on α-cristobalite SiO₂(101) with 4.9 single silanols per nm²: first GaL₃ binds at O–H and loses L as HL; and in this step H₂O replaces the grafted group's L with OH, releasing HL, helped by one H₂O from the gas, which passes the proton on", "what_changes": "the ligand L", "here": "Me"}, {"series": "on α-cristobalite SiO₂(101) with 4.9 single silanols per nm²: first GaMe₃ binds at O–H and loses Me as CH₄; and in this step H₂O replaces the grafted group's Me with OH, releasing CH₄, with or without a helper, whose own adsorption counts in energies from the gas", "what_changes": "the helping molecule", "here": "one H₂O from the gas, which passes the proton on"}], "method": {"slab": "The slab was cut from the bulk crystal, with two sheets of tetrahedra. Its lowest layers are held at the bulk's places, and their cut bonds are capped with H. Its top was annealed with the learned potential PET-MAD-S 1.6, and r²SCAN+rVV10 then chose among several forms. The cell has r²SCAN+rVV10's own lattice constants. For this record DFT relaxed all but the 40 held atoms of the slab's 120 (GaSi₃₂C₂H₂₁O₆₄), in a periodic cell of 12.86 by 12.86 Å at 99° (1.63 nm²) that is 25 Å high.", "dft": "Plane-wave PAW DFT in our DFT code, with a cutoff of 540 eV (around which the plane waves fade out), the Γ point alone, Gaussian smearing of 0.01 eV and a dipole correction. Each gas is one molecule in a box, at the same cutoff. Structures were converged on r²SCAN+rVV10's own forces, to 0.03 eV/Å unless a doubt says otherwise, by our optimiser, in which a learned potential only chooses the next point. Each energy is then a single point with a search for lower electronic states, magnetic ones included. The values in HSE06-D3(BJ), rev-vdW-DF2, RPBE and ωB97M-V are such single points on r²SCAN+rVV10's structures, and not those methods' own minima or saddles. RPBE has no dispersion term, so can put a state that dispersion binds, as it does a large adsorbed molecule, far too high.", "search": "Paths were searched with the potential PET-MAD (PET-MAD-S 1.6, learned from r²SCAN without spin), with D3(BJ) added. From 2 choices of reacting atoms it relaxed 288 poses with the bonds half made, tried to climb from 33 of them to saddles, and drove the bonds from 20 other starts, and found 46 paths, repeats included. A second learned potential made 192 further searches for saddles and relaxed 200 poses of the adsorbed gas. 10 of the lowest paths were then tried in DFT. The record gives one that runs downhill from the gas if there is one, and otherwise the lowest, preferring those without side reactions. Each saddle has a negative curvature in DFT, and was followed down on both sides. A lower path, or another reaction altogether, may exist. Any barrier between the gas and the path's start wasn't searched for in DFT.", "clusters": "A value “on a cluster” is the slab's in ωB97M-V, plus the named method's less ωB97M-V's on C2H15GaO4Si, which is cut from each structure around the reacting atoms, with H on its 4 cut bonds. A gas is its own cluster. Those runs are our DFT code's, all-electron and scalar-relativistic, with the functionals in x2c-TZVPPall with added diffuse functions, and with no counterpoise correction. CCSD(T) is on restricted Hartree–Fock orbitals, with a frozen core and frozen natural orbitals, in x2c-TZVPPall, and MP2 adds the step to x2c-QZVPPall with diffuse functions, without extrapolating. Whatever the cluster leaves out, such as most of a molecule's binding by dispersion, stays the hybrid's. As a test of the cut, the change from r²SCAN+rVV10 to ωB97M-V in the barrier differs by 0.08 eV between cluster and slab, or 7% of that value.", "zero_point_terms": "They are harmonic, from the vibrations of 18 atoms at and around the reacting bonds, with all the others held. Each is for r²SCAN+rVV10's own states, and needn't suit a method whose value is between others.", "warnings": "The optimiser's points go through the program's interface for dynamics, which can warn of a trajectory's energy whenever the search jumps to an unrelated structure. A real change of electronic state at a given structure shows against its single point, and is then listed as a doubt."}, "known_errors": ["This sort of step missed our check against measurements. Against 4 measured apparent activation energies, of silanes with silica's OH and of water with Al–CH₃, with zero-point terms added, r²SCAN+rVV10 was off by 0.27 eV on average (31% of their mean size), and too low in 2. On the same structures the error was 0.26 eV (30%) in HSE06-D3(BJ), 0.28 eV (33%) in rev-vdW-DF2, 0.48 eV (56%) in RPBE. Of 5 differences over 0.3 eV between those cases, r²SCAN+rVV10 had the right sign in 3, and was off by 0.45 eV (55%) on average. One reference was measured in supercritical CO₂, and one is our slope through two measured rates. No barrier of a metal precursor, or on a nitride, was checked. As a rough test of energies, one molecule's ligand exchanges in r²SCAN+rVV10 released this share of a whole cycle's measured heat, which includes the film's condensation: 72% for Al₂O₃.", "In 97 random steps of this kind, searched with one potential, a second search with twice the tries found a path more than 0.1 eV lower, or one with no barrier, in 16, where barriers averaged 0.9 eV. Three slower ones hadn't ended, and neither search can find a mechanism that wasn't among its routes.", "On our structures, mostly of non-metals, VASP's single points repeated 133 of r²SCAN+rVV10's barriers to 0.008 eV on average (1% of their mean size), and 159 reaction energies to 0.012 eV (1%). A finer k-mesh moved such values by under 0.01 eV on average (under 1%), and by 0.17 eV at most.", "Energies are electronic ones, extrapolated to no smearing, with no zero-point, thermal or entropy terms and no spin–orbit coupling. They hold for this slab and coverage, and the slab's size wasn't varied for this case."], "reacting_bonds": {"site_and_mechanism": "at the grafted Ga, with H₂O passing the proton on", "bonds_to_form": ["H122–O124", "H125–C117", "Ga112–O121"], "bonds_to_break": ["O124–H125", "O121–H122", "Ga112–C117"]}, "outcome": "One saddle was found on the path.", "values": [{"quantity": "barrier", "definition": "The energy of the saddle less that of the adsorbed complex. The path itself starts 0.23 eV above the latter, and no barrier between those two was calculated.", "eV": {"r²SCAN+rVV10": 1.19, "CCSD(T) on a cluster": 1.41, "HSE06-D3(BJ)": 1.28, "rev-vdW-DF2": 1.18, "RPBE": 1.19, "ωB97M-V": 1.38}, "agreement": "The slab's 4 methods with dispersion span 0.20 eV, or 17% of r²SCAN+rVV10's value.", "zero_point_term_to_add_eV": {"r²SCAN+rVV10": -0.15}}, {"quantity": "saddle's energy from the gas", "definition": "The energy of the saddle less that of the reactants apart. It's negative where the saddle lies below the gas's level.", "eV": {"r²SCAN+rVV10": -0.41, "CCSD(T) on a cluster": -0.02, "HSE06-D3(BJ)": -0.28, "rev-vdW-DF2": -0.3, "RPBE": 0.3, "ωB97M-V": -0.07}, "agreement": "The slab's 4 methods with dispersion agree on the sign, and span 0.34 eV, or 83% of r²SCAN+rVV10's value. RPBE, without dispersion, has the opposite sign to r²SCAN+rVV10.", "zero_point_term_to_add_eV": {"r²SCAN+rVV10": 0.09}}, {"quantity": "reverse barrier", "definition": "The energy of the saddle less that of the path's end.", "eV": {"r²SCAN+rVV10": 1.83, "CCSD(T) on a cluster": 2.07, "HSE06-D3(BJ)": 1.84, "rev-vdW-DF2": 1.73, "RPBE": 1.75, "ωB97M-V": 1.98}, "agreement": "The slab's 4 methods with dispersion span 0.25 eV, or 14% of r²SCAN+rVV10's value.", "zero_point_term_to_add_eV": {"r²SCAN+rVV10": -0.12}}, {"quantity": "adsorption energy", "definition": "The energy of the adsorbed complex less that of the reactants apart. It's negative where the gas binds. The value includes a change of the surface's own, in which O104–Ga112 parted. Only places near the reacting sites were searched.", "eV": {"r²SCAN+rVV10": -1.6, "CCSD(T) on a cluster": -1.43, "HSE06-D3(BJ)": -1.56, "rev-vdW-DF2": -1.48, "RPBE": -0.89, "ωB97M-V": -1.45}, "agreement": "The slab's 4 methods with dispersion agree on the sign, and span 0.15 eV, or 9% of r²SCAN+rVV10's value. RPBE, without dispersion, has the same sign as r²SCAN+rVV10.", "zero_point_term_to_add_eV": {"r²SCAN+rVV10": 0.24}}, {"quantity": "reaction energy", "definition": "The energy of the products apart less that of the reactants apart. It's negative where the step releases energy. The surface after was relaxed from this path's end, and may not be in its lowest form.", "eV": {"r²SCAN+rVV10": -1.16, "CCSD(T) on a cluster": -1.11, "HSE06-D3(BJ)": -1.08, "rev-vdW-DF2": -1.09, "RPBE": -1.13, "ωB97M-V": -1.07}, "agreement": "The slab's 4 methods with dispersion agree on the sign, and span 0.09 eV, or 8% of r²SCAN+rVV10's value. RPBE, without dispersion, has the same sign as r²SCAN+rVV10.", "zero_point_term_to_add_eV": {"r²SCAN+rVV10": 0.03}}, {"quantity": "reaction energy before anything leaves", "definition": "The energy of the path's end less that of the reactants apart.", "eV": {"r²SCAN+rVV10": -2.24, "CCSD(T) on a cluster": -2.09, "HSE06-D3(BJ)": -2.12, "rev-vdW-DF2": -2.03, "RPBE": -1.45, "ωB97M-V": -2.05}, "agreement": "The slab's 4 methods with dispersion agree on the sign, and span 0.21 eV, or 9% of r²SCAN+rVV10's value. RPBE, without dispersion, has the same sign as r²SCAN+rVV10.", "zero_point_term_to_add_eV": {"r²SCAN+rVV10": 0.2}}, {"quantity": "desorption energy of what leaves", "definition": "The energy of the products apart less that of the path's end. It includes the surface's relaxation afterwards, and no barrier to it was searched for.", "eV": {"r²SCAN+rVV10": 1.08, "CCSD(T) on a cluster": 0.97, "HSE06-D3(BJ)": 1.04, "rev-vdW-DF2": 0.94, "RPBE": 0.33, "ωB97M-V": 0.98}, "agreement": "The slab's 4 methods with dispersion agree on the sign, and span 0.14 eV, or 13% of r²SCAN+rVV10's value. RPBE, without dispersion, has the same sign as r²SCAN+rVV10.", "zero_point_term_to_add_eV": {"r²SCAN+rVV10": -0.17}}], "rate_constants": {"about": "log₁₀ of rates in s⁻¹ over one saddle at one site, by harmonic transition-state theory. Each takes its method's energies, and r²SCAN+rVV10's quantum vibrations of the atoms that the zero-point terms cover, with those under 50 cm⁻¹ raised to that. The spread is that of the methods with dispersion. It isn't the whole error, since tunnelling, other paths, anharmonic motion and the other atoms' entropy are left out. None is given where a barrier is too low for the theory, or from a molecule that the method binds by under 3kT. They haven't been checked against measurements, and aren't rates of growth or etching.", "tables": [{"of": "From the adsorbed complex over the saddle. The molecule can desorb instead, so this doesn't rank gases by how readily they react.", "rates": [{"celsius": 100, "log10_per_second": {"r²SCAN+rVV10": -1.5, "CCSD(T) on a cluster": -4.5, "HSE06-D3(BJ)": -2.6, "rev-vdW-DF2": -1.3, "RPBE": -1.4, "ωB97M-V": -4.0}, "spread_in_decades": 3.2}, {"celsius": 200, "log10_per_second": {"r²SCAN+rVV10": 1.5, "CCSD(T) on a cluster": -0.9, "HSE06-D3(BJ)": 0.6, "rev-vdW-DF2": 1.6, "RPBE": 1.5, "ωB97M-V": -0.5}, "spread_in_decades": 2.5}, {"celsius": 300, "log10_per_second": {"r²SCAN+rVV10": 3.4, "CCSD(T) on a cluster": 1.5, "HSE06-D3(BJ)": 2.7, "rev-vdW-DF2": 3.5, "RPBE": 3.4, "ωB97M-V": 1.8}, "spread_in_decades": 2.0}, {"celsius": 400, "log10_per_second": {"r²SCAN+rVV10": 4.8, "CCSD(T) on a cluster": 3.1, "HSE06-D3(BJ)": 4.1, "rev-vdW-DF2": 4.9, "RPBE": 4.8, "ωB97M-V": 3.4}, "spread_in_decades": 1.8}]}, {"of": "Backwards from the path's end over the saddle. The molecule can desorb instead, so this doesn't rank gases by how readily they react.", "rates": [{"celsius": 100, "log10_per_second": {"r²SCAN+rVV10": -11.7, "CCSD(T) on a cluster": -14.9, "HSE06-D3(BJ)": -11.9, "rev-vdW-DF2": -10.4, "RPBE": -10.7, "ωB97M-V": -13.8}, "spread_in_decades": 4.5}, {"celsius": 200, "log10_per_second": {"r²SCAN+rVV10": -6.9, "CCSD(T) on a cluster": -9.4, "HSE06-D3(BJ)": -7.0, "rev-vdW-DF2": -5.8, "RPBE": -6.1, "ωB97M-V": -8.5}, "spread_in_decades": 3.6}, {"celsius": 300, "log10_per_second": {"r²SCAN+rVV10": -3.7, "CCSD(T) on a cluster": -5.8, "HSE06-D3(BJ)": -3.8, "rev-vdW-DF2": -2.8, "RPBE": -3.0, "ωB97M-V": -5.1}, "spread_in_decades": 3.0}, {"celsius": 400, "log10_per_second": {"r²SCAN+rVV10": -1.5, "CCSD(T) on a cluster": -3.3, "HSE06-D3(BJ)": -1.6, "rev-vdW-DF2": -0.8, "RPBE": null, "ωB97M-V": -2.7}, "spread_in_decades": 2.5}]}]}, "notes": ["A separate search over sites and conformers found no product of this equation alone that lies more than 0.05 eV below this path's."], "states": {"about": "All of these are r²SCAN+rVV10's, unless a key names another method. An atom's number is its place in the cell, and a bonded neighbour is any atom within about 1.3 times the sum of the covalent radii, which at a saddle can be a mere contact. Energies count from the surface before the step, with any arriving gas far away. An imaginary wavenumber is from DFT's curvature along a direction that the optimiser's model gave, so its size is a lower limit. Stiff vibrations are the harmonic ones above 1300 cm⁻¹, of the atoms around the reacting bonds alone. A slab's gap and edges are those of the whole thin slab at its k-points, surface states and underside included, so they aren't the material's own. Where a molecule has no bound empty level, its LUMO is a state of its box. The dipole is the whole cell's, and is positive where its positive end is on top.", "in_order": [{"state": "the surface before the step", "is": "a minimum", "lengths_Å": {"Ga112–C117": 1.94}, "bonded_neighbours_Å": {"Ga112": "O98 1.87, O104 2.23, C117 1.94, C113 1.95", "C117": "H119 1.09, H120 1.09, H118 1.09, Ga112 1.94"}, "bader_charges_e": {"Ga112": 1.53, "C117": -0.41}, "gap_eV": {"r²SCAN+rVV10": 5.26, "HSE06-D3(BJ)": 6.06}, "band_edges_from_the_vacuum_eV": {"r²SCAN+rVV10": {"highest_filled": -6.74, "lowest_empty": -1.47}, "HSE06-D3(BJ)": {"highest_filled": -7.34, "lowest_empty": -1.29}}, "dipole_e_Å": 0.04}, {"state": "the first arriving gas", "is": "a molecule of H₂O", "lengths_Å": {"O121–H122": 0.96}, "stiff_vibrations_per_cm": [1642, 3811, 3913], "bonded_neighbours_Å": {"O121": "H122 0.96, H123 0.96", "H122": "O121 0.96"}, "bader_charges_e": {"O121": -1.13, "H122": 0.57}, "homo_lumo_gap_eV": {"r²SCAN+rVV10": 7.22, "HSE06-D3(BJ)": 7.97}}, {"state": "the second arriving gas", "is": "a molecule of H₂O", "lengths_Å": {"O124–H125": 0.96}, "stiff_vibrations_per_cm": [1642, 3811, 3913], "bonded_neighbours_Å": {"O124": "H125 0.96, H126 0.96", "H125": "O124 0.96"}, "bader_charges_e": {"O124": -1.13, "H125": 0.57}, "homo_lumo_gap_eV": {"r²SCAN+rVV10": 7.22, "HSE06-D3(BJ)": 7.97}}, {"state": "the adsorbed complex", "is": "a minimum off the path, the lowest that was found with the gas whole, which may lie at another site", "energy_eV": -1.6, "lengths_Å": {"H122–O124": 3.33, "O124–H125": 0.97, "O121–H122": 0.99, "O121–Ga112": 2.07, "O124–H101": 1.54}, "bonded_neighbours_Å": {"H101": "O97 1.02", "Ga112": "O98 1.90, O121 2.07, C113 1.95, C117 1.95", "O121": "H123 0.97, H122 0.99, Ga112 2.07", "H122": "O121 0.99", "O124": "H126 0.97, H125 0.97", "H125": "O124 0.97"}, "bader_charges_e": {"H101": 0.67, "Ga112": 1.55, "O121": -1.25, "H122": 0.66, "O124": -1.22, "H125": 0.62, "sum over the atoms from the gas": 0.06}, "gap_eV": {"r²SCAN+rVV10": 5.14, "HSE06-D3(BJ)": 5.93}, "dipole_e_Å": -0.1, "other_bonds_since_the_reactants": "O104–Ga112 parted"}, {"state": "the path's start", "is": "a minimum", "energy_eV": -1.38, "lengths_Å": {"H122–O124": 1.53, "H125–C117": 3.16, "Ga112–O121": 2.08, "O124–H125": 0.97, "O121–H122": 1.02, "Ga112–C117": 1.95}, "other_bonds_since_the_reactants": "O104–Ga112 parted"}, {"state": "the saddle", "is": "a saddle", "energy_eV": -0.41, "lengths_Å": {"H122–O124": 1.0, "H125–C117": 1.41, "Ga112–O121": 1.89, "O124–H125": 1.25, "O121–H122": 1.65, "Ga112–C117": 2.13}, "angles_deg": {"H125–O124–H122": 97, "O121–H122–O124": 146, "O124–H125–C117": 165, "Ga112–C117–H125": 75, "H122–O121–Ga112": 99, "C117–Ga112–O121": 111}, "imaginary_wavenumber_per_cm": 995, "bonded_neighbours_Å": {"Ga112": "O98 1.84, O121 1.89, C113 1.94, C117 2.13", "C117": "H118 1.09, H120 1.10, H119 1.10, H125 1.41, Ga112 2.13", "O121": "H123 0.96, Ga112 1.89", "H122": "O124 1.00", "O124": "H126 0.99, H122 1.00, H125 1.25", "H125": "O124 1.25, C117 1.41"}, "bader_charges_e": {"Ga112": 1.66, "C117": -0.53, "O121": -1.26, "H122": 0.65, "O124": -1.22, "H125": 0.49}, "gap_eV": {"r²SCAN+rVV10": 5.81, "HSE06-D3(BJ)": 6.59}, "dipole_e_Å": 0.36, "other_bonds_since_the_reactants": "O104–Ga112 parted"}, {"state": "the path's end", "is": "a minimum", "energy_eV": -2.24, "lengths_Å": {"H122–O124": 1.0, "H125–C117": 1.09, "Ga112–O121": 1.88, "O124–H125": 3.97, "O121–H122": 2.74, "Ga112–C117": 4.02}, "bonded_neighbours_Å": {"Ga112": "O98 1.80, O121 1.88, O124 2.01, C113 1.93", "C117": "H119 1.09, H118 1.09, H120 1.09, H125 1.09", "O121": "H123 0.96, Ga112 1.88", "H122": "O124 1.00", "O124": "H126 0.97, H122 1.00, Ga112 2.01", "H125": "C117 1.09"}, "bader_charges_e": {"Ga112": 1.76, "C117": 0.01, "O121": -1.24, "H122": 0.66, "O124": -1.26, "H125": -0.01}, "gap_eV": {"r²SCAN+rVV10": 6.09, "HSE06-D3(BJ)": 6.95}, "dipole_e_Å": 0.39, "other_bonds_since_the_reactants": "Ga112–O124 formed, and O104–Ga112 parted"}, {"state": "the surface after the step", "is": "a minimum", "lengths_Å": {"Ga112–O121": 1.82}, "stiff_vibrations_per_cm": [1455, 1462, 3041, 3123, 3130, 3667, 3874], "bonded_neighbours_Å": {"Ga112": "O98 1.81, O121 1.82, O104 2.16, C113 1.93", "O121": "H123 0.96, Ga112 1.82"}, "bader_charges_e": {"Ga112": 1.75, "O121": -1.24}, "gap_eV": {"r²SCAN+rVV10": 5.91, "HSE06-D3(BJ)": 6.8}, "band_edges_from_the_vacuum_eV": {"r²SCAN+rVV10": {"highest_filled": -7.21, "lowest_empty": -1.31}, "HSE06-D3(BJ)": {"highest_filled": -7.96, "lowest_empty": -1.16}}, "dipole_e_Å": 0.27}, {"state": "the first leaving gas", "is": "a molecule of CH₄", "lengths_Å": {"H125–C117": 1.09}, "bonded_neighbours_Å": {"C117": "H120 1.09, H125 1.09, H119 1.09, H118 1.09", "H125": "C117 1.09"}, "bader_charges_e": {"C117": 0.02, "H125": 0.0}, "homo_lumo_gap_eV": {"r²SCAN+rVV10": 9.74, "HSE06-D3(BJ)": 10.18}}, {"state": "the second leaving gas", "is": "a molecule of H₂O", "lengths_Å": {"H122–O124": 0.96}, "stiff_vibrations_per_cm": [1642, 3812, 3912], "bonded_neighbours_Å": {"H122": "O124 0.96", "O124": "H126 0.96, H122 0.96"}, "bader_charges_e": {"H122": 0.57, "O124": -1.13}, "homo_lumo_gap_eV": {"r²SCAN+rVV10": 7.22, "HSE06-D3(BJ)": 7.97}}]}, "structures": {"about": "Positions in Å of the reacting groups and the atoms that hold them, with the vacuum along +z. The slab is periodic in its plane, so two bonded atoms may be printed a cell apart. The minima and saddles are r²SCAN+rVV10's.", "the path's start": "O98 1.26 11.49 13.75; Ga112 0.80 10.91 15.46; C113 0.72 12.43 16.67; C117 -0.27 9.27 15.40; H118 -0.13 8.67 16.31; H119 -1.33 9.51 15.33; H120 -0.02 8.66 14.54; O121 2.72 10.19 15.81; H122 2.75 9.18 15.67; H123 3.06 10.37 16.69; O124 2.83 7.67 15.42; H125 2.13 7.29 14.89; H126 3.65 7.60 14.89", "the saddle": "O98 1.27 11.47 13.75; Ga112 1.15 11.05 15.54; C113 -0.23 12.00 16.51; C117 0.76 8.96 15.59; H118 0.43 8.74 16.60; H119 -0.12 9.23 14.99; H120 1.05 8.00 15.12; O121 2.93 11.43 16.06; H122 3.57 9.92 15.97; H123 3.00 11.98 16.84; O124 3.38 8.96 15.77; H125 2.16 9.07 15.56; H126 3.94 8.67 15.01", "the path's end": "O98 1.13 11.14 13.89; Ga112 1.83 11.16 15.55; C113 0.91 10.71 17.18; C117 -0.95 8.27 15.32; H118 -1.27 9.00 16.07; H119 -0.99 8.72 14.34; H120 -1.63 7.41 15.35; O121 2.74 12.80 15.49; H122 4.15 10.54 14.90; H123 2.89 13.18 16.37; O124 3.45 9.98 15.34; H125 0.06 7.93 15.54; H126 3.46 9.14 14.86"}, "run_times": ["search for the lowest product with the learned potential PET-MAD and D3(BJ), 2 runs (125 to 126 atoms): 391 to 444 s each on 16 vCPUs (AMD EPYC, Intel Xeon).", "first guesses at the step's saddles with the learned potential PET-MAD and D3(BJ), 2 runs (125 to 126 atoms): 361 to 512 s each on 16 vCPUs (AMD EPYC, Intel Xeon).", "relaxations with a learned potential, and not DFT, 3 runs (118 to 126 atoms): 28 to 91 s each on one shared H100.", "checks of the proposed structures with the learned potential PET-MAD and D3(BJ), 3 runs (125 to 126 atoms): 53 to 463 s each on 8 vCPUs (AMD EPYC, Intel Xeon).", "r²SCAN+rVV10 relaxation in our DFT code, with the learned potential PET-MAD choosing the steps, 15 runs (112 to 126 atoms): 25 to 221 s each on 16 vCPUs (AMD EPYC, Intel Xeon).", "r²SCAN+rVV10 single point in our DFT code, with a search for lower electronic states, 18 runs (112 to 126 atoms): 40 to 185 s each on 16 vCPUs (AMD EPYC, Intel Xeon, Intel Xeon 6975P-C).", "r²SCAN+rVV10 relaxation of a molecule in our DFT code, with the learned potential PET-MAD choosing the steps, 5 runs (3 to 13 atoms): 12 to 44 s each on 8 vCPUs (AMD EPYC, Intel Xeon).", "r²SCAN+rVV10 single point of a molecule in our DFT code, with a search for lower electronic states, 5 runs (3 to 13 atoms): 15 to 40 s each on 8 vCPUs (AMD EPYC, Intel Xeon).", "search for the step's paths with the learned potential PET-MAD and D3(BJ) (126 atoms): 5,134 s on 16 vCPUs (AMD EPYC).", "searches for saddles and their ends with a learned potential, and not DFT, 3 runs (126 atoms): 74 to 411 s each on one shared H100.", "turning groups about their bonds, with no energies: 2 s on 4 vCPUs (Intel Xeon).", "r²SCAN+rVV10 search for saddles and their ends in our DFT code, with the learned potential PET-MAD choosing the steps (126 atoms): 1,676 s on 16 vCPUs (AMD EPYC).", "rev-vdW-DF2 single point of a molecule in our DFT code, with a search for lower electronic states, 3 runs (3 to 5 atoms): 11 to 31 s each on 8 vCPUs (AMD EPYC, Intel Xeon).", "RPBE single point of a molecule in our DFT code, with a search for lower electronic states, 3 runs (3 to 5 atoms): 6 to 21 s each on 8 vCPUs (AMD EPYC, Intel Xeon).", "HSE06-D3(BJ) single point of a molecule in our DFT code, with a search for lower electronic states, 3 runs (3 to 5 atoms): 12 to 20 s each on 8 vCPUs (AMD EPYC, Intel Xeon).", "ωB97M-V single point of a molecule in our DFT code, with a search for lower electronic states, 3 runs (3 to 5 atoms): 34 to 80 s each on 8 vCPUs (AMD EPYC, Intel Xeon).", "rev-vdW-DF2 single point in our DFT code, with a search for lower electronic states (120 atoms): 54 s on 16 vCPUs (AMD EPYC).", "RPBE single point in our DFT code, with a search for lower electronic states (120 atoms): 27 s on 16 vCPUs (AMD EPYC).", "HSE06-D3(BJ) single point in our DFT code, with a search for lower electronic states (120 atoms): 25 s on one H200.", "ωB97M-V single point in our DFT code, with a search for lower electronic states (120 atoms): 28 s on one H200.", "rev-vdW-DF2 single points on 4 structures in our DFT code, with a search for lower electronic states (126 atoms): 1,011 s on 16 vCPUs (Intel Xeon).", "RPBE single points on 4 structures in our DFT code, with a search for lower electronic states (126 atoms): 112 s on 16 vCPUs (AMD EPYC).", "HSE06-D3(BJ) single points on 4 structures in our DFT code, with a search for lower electronic states (126 atoms): 54 s on one H100.", "ωB97M-V single points on 4 structures in our DFT code, with a search for lower electronic states (126 atoms): 113 s on one H100.", "r²SCAN+rVV10 force constants by finite differences in our DFT code, 5 runs (118 to 126 atoms): 918 to 2,496 s each on 16 vCPUs (Intel Xeon).", "r²SCAN+rVV10 force constants by finite differences in our DFT code, 3 runs (3 to 5 atoms): 35 to 80 s each on 8 vCPUs (AMD EPYC, Intel Xeon).", "single points of a molecule or a capped cluster in HSE06-D3(BJ), ωB97M-V, r²SCAN+rVV10, in a triple-zeta basis, in our DFT code, 8 runs (3 to 23 atoms): 3 to 17 s each on 8 vCPUs (AMD EPYC, Intel Xeon).", "CCSD(T) of a molecule or a capped cluster in a triple-zeta basis, with MP2 in a quadruple-zeta one, in our DFT code, 5 runs (15 to 23 atoms): 39 to 252 s each on 16 vCPUs (AMD EPYC, Intel Xeon).", "CCSD(T) of a molecule or a capped cluster in a triple-zeta basis, with MP2 in a quadruple-zeta one, in our DFT code, 3 runs (3 to 5 atoms): 4 to 5 s each on 8 vCPUs (AMD EPYC, Intel Xeon)."]}